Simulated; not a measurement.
{"formula": "Fr3Cu3Sb2", "space_group": "R-3m", "property": "refractive index and optical absorption", "method": {"name": "r²SCAN+rVV10 by independent particles, moved to HSE06's gap, without excitons, local fields, phonons or spin–orbit coupling", "program": "dft", "known_error": "In our tests on 54 crystals with direct gaps over 1.2 eV, it missed the refractive index measured below the gap by 3% on average, while Abbe numbers were about a quarter too high, and absorption near the edge was often only half the measured."}, "notes": ["If p, d or f levels of Sb form a band edge, spin–orbit coupling mixes them, which can brighten a weak or forbidden transition, though not one that parity forbids.", "The onsets share the error of HSE06's gap. In our tests on 80 compounds of Cu or Ag, HSE06 missed the measured gap by 0.35 eV on average, and was usually too narrow.", "Coordinates of k are in the reciprocal axes of the conventional cell.", "The remaining notes are on the crystal's structure and ground state.", "Nearly all the compounds of Fr from which the hull is built are copies of like elements' compounds, so a missing competing phase is likelier than usual.", "The gap in r²SCAN+rVV10 is typically 20 to 30% too narrow, by our tests."], "caution": "Some of these results are doubtful; see the notes after them.", "values": {"refractive_index_at_long_wavelengths": 2.67, "electronic_permittivity": 7.11, "refractive_index_at_589_nm": 3.22, "refractive_index_at_589_nm_by_polarisation": {"across c": 3.29, "along c": 3.1}, "birefringence_at_long_wavelengths": 0.062, "birefringence_at_589_nm": 0.188, "abbe_number": null, "onset_of_direct_absorption_at_1_per_μm_eV": 1.85, "onset_above_band_gap_eV": 0.03, "onset_of_direct_absorption_at_10_per_μm_eV": 2.42, "direct_absorption_at_589_nm_per_μm": 1.6, "efficiency_of_an_ideal_solar_cell_0.5_μm_thick_by_direct_absorption_percent": 23.1}, "structure": {"cell": {"a": 6.64, "c": 22.201}, "sites": [["Fr", "3a", 0, 0, 0], ["Fr", "6c", 0, 0, 0.4133], ["Cu", "9d", 0.5, 0, 0.5], ["Sb", "6c", 0, 0, 0.2389]], "relaxed_in": "r²SCAN+rVV10", "starting_structure": "a guess, made by putting other elements into a known structure and scaling its cell"}, "ground_state": {"method": "r²SCAN+rVV10", "program": "dft", "energy_above_hull_meV_per_atom": 112, "magnetic_order": "none"}, "notes_on_the_results": {"notes": ["Every transition is moved up by 0.41 eV, which makes the least direct gap 1.82 eV, as in HSE06. That is also its band gap.", "The transition across r²SCAN+rVV10's least direct gap, at the zone-boundary point k = (0, 0.5, 1), is weak: its Kane energy 2|p|²/m is 0.79 eV, as a mean over polarisations (0.78 across c and 0.80 along c). The first transition at that point whose mean Kane energy is 1 eV or more lies 0.69 eV higher.", "Up to 9 eV, the mean ε₂, smoothed by 0.1 eV, has peaks of 9.7 at 4.0 eV and 5.9 at 5.6 eV.", "Light of 589 nm lies above the direct gap, so the index there is the real part of a complex one, which we haven't tested and which can change fast with the wavelength. The mean index rises by 0.7992 from 656 to 486 nm, for an Abbe number of 2.8, which doesn't count, since the crystal absorbs at or near those wavelengths.", "Sunlight (AM1.5G) offers 19.1 mA/cm² above the band gap of 1.82 eV, of which a film 500 nm thick on a mirror, with no reflection at its front, absorbs 16.6. With only the radiative loss of a perfect absorber with that gap, a film's efficiency would be 23.1%.", "The remaining notes are on the crystal's structure and ground state.", "The crystal's relaxation moved far from the starting structure."]}, "run_times": {"this_property": ["HSE06 single point (8 atoms, 4×4×4 k-mesh): 24 s on 16 vCPUs (Intel Xeon).", "r²SCAN+rVV10 single point with independent-particle optics, 2 runs (8 atoms, 108 k-points): 1.7 min (1 k-point for the optics, 14 empty bands) and 33 min (49 empty bands, k·p interpolation between the k-points) on 4 vCPUs (Intel Xeon).", "Together these used 2.4 vCPU-hours."]}}